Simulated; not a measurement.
{"formula": "K2NiP2", "space_group": "Cmcm", "property": "phonon spectrum", "method": {"name": "harmonic phonons by finite displacements in r²SCAN", "program": "The DFT code for the forces and phonopy 4.13 for the interpolation, with our own scripts for the force constants and sums", "known_error": "In our tests of r²SCAN on insulators without moments, the highest optical frequency at Γ, without any longitudinal shift, was typically 1.3% from the measured one (91 crystals) and the entropy at 298 K 1.2% (62), with nine in ten within about 6 and 4%, but one soft polar mode was 30% too low."}, "notes": ["The force constants are from frozen waves at 6 distinct wavevectors, on a superlattice that is at least 11 Å across.", "The LO–TO splitting is from Born charges and ε∞ found by perturbation theory with r²SCAN.", "The sums over the modes are given whether or not the crystal survives to each temperature, and leave out anharmonicity and thermal expansion.", "An instability between the calculated wavevectors could be missed, as could a weak one to a uniform strain.", "The Debye temperature is that of a Debye spectrum with the same mean frequency, and can lie far from the usual one, which rests on the sound waves.", "The dispersion's lines are in the reciprocal axes of the conventional cell, and run from Γ up to the wave that doubles the primitive cell. A point with * is interpolated, which is least sure for the lowest branches, and can make a real mode imaginary. At ζ = 0 the longitudinal modes have their shift for that direction.", "Wavevectors q are in the reciprocal axes of the conventional cell. After ≡ comes the shortest equivalent one."], "structure": {"cell": {"a": 6.407, "b": 13.724, "c": 5.55}, "sites": [["K", "4c", 0, 0.2125, 0.25], ["K", "4c", 0, 0.5843, 0.25], ["Ni", "4a", 0, 0, 0], ["P", "8g", 0.1698, 0.8998, 0.25]], "relaxed_in": "r²SCAN", "starting_structure": "a measured one from the Crystallography Open Database"}, "values": {"has_imaginary_modes": false, "highest_frequency_cm-1": 504, "optical_frequencies_at_gamma_cm-1": [83, 91, 92, 93, 95, 100, 106, 110, 113, 127, 128, 131, 134, 134, 143, 150, 170, 237, 245, 246, 248, 260, 286, 328, 359, 475, 503], "frequencies_at_zone_boundary_cm-1": {"q = (1, 0, 0) ≡ (0, 1, 0)": [47, 52, 56, 75, 78, 81, 82, 96, 103, 110, 111, 119, 126, 130, 132, 138, 140, 142, 149, 173, 235, 250, 251, 251, 258, 284, 328, 360, 485, 503], "q = (1/2, 1/2, 0)": [49, 53, 54, 76, 78, 96, 98, 100, 103, 114, 115, 116, 123, 130, 133, 134, 143, 148, 157, 171, 237, 244, 252, 258, 258, 287, 328, 359, 478, 504], "q = (1, 0, 1/2) ≡ (0, 1, 1/2)": [56, 56, 71, 71, 73, 73, 86, 86, 108, 108, 115, 115, 122, 122, 136, 136, 136, 136, 154, 154, 241, 241, 258, 258, 271, 271, 342, 342, 488, 488], "q = (0, 0, 1/2)": [60, 60, 79, 79, 89, 89, 90, 90, 111, 111, 114, 114, 124, 124, 126, 126, 132, 132, 150, 150, 244, 244, 257, 257, 270, 270, 341, 341, 491, 491], "q = (1/2, 1/2, 1/2)": [62, 62, 75, 75, 87, 87, 97, 97, 103, 103, 109, 109, 123, 123, 131, 131, 147, 147, 151, 151, 245, 245, 256, 256, 274, 274, 341, 341, 489, 489]}, "dispersion_cm-1": {"(ζ, 0, 0)": {"ζ = 0": [0, 0, 0, 83, 91, 93, 95, 100, 103, 106, 110, 114, 127, 128, 131, 134, 134, 150, 164, 170, 237, 246, 248, 260, 260, 286, 328, 359, 475, 503], "ζ = 1/2*": [48, 48, 68, 71, 81, 91, 95, 98, 104, 110, 120, 122, 123, 129, 130, 133, 145, 148, 157, 171, 237, 244, 252, 258, 259, 287, 328, 359, 478, 504], "ζ = 1": [47, 52, 56, 75, 78, 81, 82, 96, 103, 110, 111, 119, 126, 130, 132, 138, 140, 142, 149, 173, 235, 250, 251, 251, 258, 284, 328, 360, 485, 503]}, "(0, ζ, 0)": {"ζ = 0": [0, 0, 0, 83, 91, 92, 93, 95, 106, 107, 110, 113, 127, 128, 131, 134, 134, 143, 170, 175, 237, 245, 246, 248, 260, 286, 328, 359, 485, 503], "ζ = 1/2*": [29, 34, 40, 78, 84, 86, 91, 95, 105, 109, 113, 115, 118, 131, 133, 134, 136, 147, 162, 172, 236, 247, 249, 250, 259, 285, 328, 359, 485, 503], "ζ = 1": [47, 52, 56, 75, 78, 81, 82, 96, 103, 110, 111, 119, 126, 130, 132, 138, 140, 142, 149, 173, 235, 250, 251, 251, 258, 284, 328, 360, 485, 503]}, "(0, 0, ζ)": {"ζ = 0": [0, 0, 0, 83, 92, 93, 95, 96, 100, 106, 110, 113, 127, 131, 134, 134, 143, 144, 150, 170, 237, 245, 246, 248, 260, 286, 328, 359, 475, 503], "ζ = 1/4*": [31, 48, 66, 79, 86, 87, 90, 91, 100, 113, 113, 117, 122, 126, 128, 133, 139, 142, 149, 163, 239, 248, 251, 254, 259, 282, 331, 353, 480, 500], "ζ = 1/2": [60, 60, 79, 79, 89, 89, 90, 90, 111, 111, 114, 114, 124, 124, 126, 126, 132, 132, 150, 150, 244, 244, 257, 257, 270, 270, 341, 341, 491, 491]}}, "density_of_states": {"bin_width_cm-1": 40, "percent_of_modes": [1, 13, 26, 24, 2, 2, 16, 2, 7, 0, 0, 1, 6]}, "mean_frequency_cm-1": 179, "mean_frequency_by_element_cm-1": {"K": 110, "Ni": 172, "P": 250}, "debye_temperature_of_the_mean_frequency_K": 343, "widest_gap_cm-1": 115, "branch_groups": [{"branches": 20, "range_cm-1": [0, 175], "kinetic_energy_percent": {"K": 60, "Ni": 21, "P": 19}}, {"branches": 6, "range_cm-1": [235, 287], "kinetic_energy_percent": {"P": 91}}, {"branches": 2, "range_cm-1": [328, 360], "kinetic_energy_percent": {"Ni": 57, "P": 42}}, {"branches": 2, "range_cm-1": [475, 504], "kinetic_energy_percent": {"P": 93}}], "zero_point_energy_meV_per_atom": 33.2, "vibrational_free_energy_meV_per_atom": {"50 K": 33, "100 K": 28, "200 K": 8, "298 K": -23, "600 K": -160, "1000 K": -400}, "vibrational_entropy_J_per_K_mol_atoms": {"50 K": 4.3, "100 K": 12.6, "200 K": 25.6, "298 K": 34.4, "600 K": 51.1, "1000 K": 63.7}, "isochoric_heat_capacity_J_per_K_mol_atoms": {"50 K": 8.3, "100 K": 15.7, "200 K": 21.2, "298 K": 23.0, "600 K": 24.4, "1000 K": 24.8}, "isochoric_specific_heat_at_298_K_J_per_g_K": 0.579, "mean_on_site_force_constant_N_per_m": {"K": 30, "Ni": 145, "P": 145}, "rms_displacement_along_one_axis_at_298_K_Å": {"K": 0.15, "Ni": 0.118, "P": 0.122}, "rms_displacement_along_one_axis_at_0_K_Å": {"K": 0.066, "Ni": 0.05, "P": 0.057}, "rms_displacement_by_axis_at_298_K_Å": {"K": {"a": 0.149, "b": 0.156, "c": 0.145}, "Ni": {"a": 0.138, "b": 0.112, "c": 0.101}, "P": {"a": 0.117, "b": 0.131, "c": 0.116}}}, "ground_state": {"method": "r²SCAN", "program": "dft", "energy_above_hull_meV_per_atom": 0, "magnetic_order": "none"}, "notes_on_the_results": {"notes": ["The optical frequencies at Γ are without the shift of the longitudinal modes, which takes none above the highest.", "The zone's boundary is listed only where a wave doubles the cell. The softest mode there has 38% of its kinetic energy on P, 37% on Ni and 25% on K, and moves the atoms mostly along a.", "The remaining notes are on the crystal's structure and ground state.", "At its size, the gap in r²SCAN is typically 20 to 40% too narrow, by our tests, and can be under half the real one."]}, "run_times": {"this_property": ["r²SCAN single point (10 atoms, 256 k-points): 19 s on 4 vCPUs (AMD EPYC).", "r²SCAN single point, 47 runs: from 13 s (10 atoms, 256 k-points) to 64 s (20 atoms, 128 k-points) on 16 vCPUs (AMD EPYC), summing to 26 min.", "r²SCAN DFPT permittivity and Born charges with their ground state (10 atoms, 160 k-points, further k-points of its own for the field's response): 60 s on 16 vCPUs (AMD EPYC).", "phonopy, phonon spectrum and thermal properties from given force constants (10 atoms): 2 s on 4 vCPUs (AMD EPYC).", "phonopy, phonon density of states from given force constants (10 atoms): 2 s on 4 vCPUs (AMD EPYC).", "phonopy, phonon dispersion from given force constants (10 atoms): 2 s on 4 vCPUs (AMD EPYC).", "Together these used 7.3 vCPU-hours."]}}